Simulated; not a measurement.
{"formula": "BiSe", "space_group": "P-3m1", "property": "Seebeck coefficient against doping and temperature", "of": {"carriers": "electrons"}, "method": {"name": "Boltzmann equation at a constant relaxation time, on HSE06's bands with spin–orbit coupling, as our own script fitted them to its levels and r²SCAN's", "program": "The DFT code and BoltzTraP2 26.3.1", "known_error": "In our tests on five undoped semimetals at 300 K, it had the wrong sign in two, and missed the measured coefficients by 8 to 79 μV/K, while it gave another, Fe₂VAl, a false gap of about 1 eV. In later tests with the DFT code on ScAs and WSi₂, whose bands overlap by over 1 eV, it had the right signs, and missed their small coefficients by up to 7 μV/K. In our tests on 16 doped crystals with gaps under 1 eV in r²SCAN, it missed 66 measured coefficients by 20 μV/K in the median, and nine in ten by under 70. Our checks add no k-points between the lines that a note describes, so a value can occasionally be off by several times what they show, above all where many bands cross near an edge, as in a supercell."}, "notes": ["Each mass is that of one parabolic band with as many electrons and the same conductivity or Seebeck coefficient. Those are of the electrons alone, and count the undoped crystal's own among them.", "The values without an axis are for grains of all orientations side by side.", "While one sign of carrier conducts, the coefficient depends on how the relaxation time changes with energy, and not on its length. The second set of values has scattering in proportion to the density of states, which in doped crystals missed measurements by more, nearly always falling short, and sometimes had the wrong sign. Among undoped semimetals it had the measured sign in CoSi, NbP, NbAs, TaAs and ScAs, but on r²SCAN's bands not in Fe₂VAl.", "Doping only moves the Fermi level in the static crystal's bands, which is crude at 10²¹ per cm³. Phonon drag and polarons are left out, and whether the crystal can be so doped or so heated isn't calculated."], "caution": "Some of these results are doubtful; see the notes after them.", "values": {"net_doping_per_cm3": [1e+18, 1e+19, 1e+20, 1e+21], "seebeck_coefficient_microvolt_per_K": {"300 K": [-26, -32, -55, -21], "600 K": [-32, -35, -60, -42], "900 K": [-47, -49, -67, -61]}, "seebeck_coefficient_with_scattering_by_density_of_states_microvolt_per_K": {"300 K": [-47, -50, -62, 1], "600 K": [-59, -60, -64, -1], "900 K": [-52, -53, -57, -6]}, "seebeck_coefficient_by_axis_microvolt_per_K": {"a": {"300 K": [-29, -35, -57, -17], "600 K": [-29, -32, -56, -37], "900 K": [-39, -40, -57, -55]}, "c": {"300 K": [22, 23, 16, -38], "600 K": [-101, -106, -160, -67], "900 K": [-203, -205, -213, null]}}, "conductivity_over_relaxation_time_1e18_per_ohm_m_s": {"300 K": [9.0, 9.1, 13, 61], "600 K": [14, 14, 16, 58], "900 K": [18, 18, 20, 54]}, "conductivity_over_relaxation_time_by_axis_1e18_per_ohm_m_s": {"a": {"300 K": [13, 13, 18, 75], "600 K": [20, 20, 23, 72], "900 K": [26, 26, 28, 68]}, "c": {"300 K": [1.2, 1.1, 0.94, 34], "600 K": [1.5, 1.5, 1.8, 31], "900 K": [2.9, 3.0, 3.8, 27]}}, "undoped_seebeck_coefficient_microvolt_per_K": {"300 K": -26, "600 K": -32, "900 K": -47}, "undoped_seebeck_coefficient_with_scattering_by_density_of_states_microvolt_per_K": {"300 K": -47, "600 K": -59, "900 K": -52}, "undoped_seebeck_coefficient_by_axis_microvolt_per_K": {"a": {"300 K": -28, "600 K": -29, "900 K": -38}, "c": {"300 K": 22, "600 K": -100, "900 K": -203}}, "undoped_conductivity_over_relaxation_time_1e18_per_ohm_m_s": {"300 K": 8.9, "600 K": 14, "900 K": 18}, "undoped_conductivity_over_relaxation_time_by_axis_1e18_per_ohm_m_s": {"a": {"300 K": 13, "600 K": 20, "900 K": 26}, "c": {"300 K": 1.2, "600 K": 1.5, "900 K": 2.9}}, "undoped_carriers_of_each_sign_per_cm3": {"300 K": 4.1e+19, "600 K": 9.4e+19, "900 K": 1.5e+20}, "fermi_level_above_the_conduction_band_bottom_eV": {"300 K": [0.01, 0.02, 0.06, 0.37], "600 K": [0.03, 0.03, 0.06, 0.35], "900 K": [0.03, 0.04, 0.07, 0.34]}, "conductivity_mass_in_electron_masses": {"300 K": [0.23, 0.23, 0.27, 0.46], "600 K": [0.31, 0.31, 0.33, 0.48], "900 K": [0.37, 0.37, 0.38, 0.52]}, "seebeck_mass_in_electron_masses": {"300 K": [0.83, 0.82, 0.69, 0.7], "600 K": [0.7, 0.7, 0.69, 0.71], "900 K": [0.71, 0.71, 0.72, 0.72]}, "highest_power_factor_over_relaxation_time_1e10_W_per_m_K2_s": {"300 K": 5.7, "600 K": 16, "900 K": 24}, "doping_at_that_power_factor_per_cm3": {"300 K": 5e+20, "600 K": 5e+20, "900 K": 6e+20}, "seebeck_coefficient_at_that_power_factor_microvolt_per_K": {"300 K": -41, "600 K": -66, "900 K": -79}, "overlap_of_these_bands_eV": 0.04}, "structure": {"cell": {"a": 4.211, "c": 23.486}, "sites": [["Bi", "2c", 0, 0, 0.1227], ["Bi", "2d", "1/3", "2/3", 0.2838], ["Bi", "2d", "1/3", "2/3", 0.5375], ["Se", "2c", 0, 0, 0.3495], ["Se", "2d", "1/3", "2/3", 0.0585], ["Se", "2d", "1/3", "2/3", 0.7958]], "relaxed_in": "r²SCAN+rVV10", "starting_structure": "a calculated one from the Materials Project"}, "ground_state": {"method": "r²SCAN+rVV10", "program": "dft", "energy_above_hull_meV_per_atom": 5, "magnetic_order": "none"}, "notes_on_the_results": {"notes": ["The bands are r²SCAN's, corrected by a fit to HSE06's own levels at 34 k-points. Near the edges the fit misses a point that is left out of it by about 4 meV, on average.", "The bands have an overlap of 0.04 eV, against an overlap of 0.03 eV in r²SCAN with spin–orbit coupling. A narrow gap or an overlap can change much with the method, and these results with it. HSE06 was made self-consistent on a thin k-mesh, which can widen a narrow gap by about 0.05 eV.", "The sums count the calculated bands' states within 1.2 eV of the band edges, with BoltzTraP2's limit on the Fermi function's argument (fd._FD_XMAX) set to 60. For the second set, our script finds the mean squared velocity at each energy in bins of 0.005 meV, on up to eight randomly shifted k-meshes.", "BoltzTraP2 interpolated the bands from 1,413 k-points that symmetry leaves distinct, and misses further points near the edges by about 1 meV. The crystal's lattice planes lie up to 23.5 Å apart, so each k-point near a band edge was put on a line of 16 across the zone, at right angles to those planes. As a check, the sums were repeated with lines of half as many, and with a Fourier series that is smoother from one line to the next, and on a coarser mesh of the interpolated bands, each time with other random shifts. That changes the given tables of Seebeck coefficients and conductivities by 3% or less, with a coefficient's size taken as at least 86 μV/K and at most 500. Any that it changes by over 5%, or doesn't give, is null, as is an axis's coefficient wherever its conductivity is. So is any mass or power factor that rests on one, or itself changes by over 10%, or whose best doping isn't settled.", "If the real crystal has a gap, even HSE06 may leave it too narrow or closed, since the structure was relaxed without one, which can move the bonds that set it.", "The undoped crystal's own electrons and holes change the coefficient by 10 μV/K or more up to 10²⁰ per cm³ at 300 K, up to 10²⁰ at 600 K and up to 10²⁰ at 900 K, and the second set's often at heavier doping and lower temperature too. Those values hang on the overlap, and on giving electrons and holes the same relaxation time.", "The undoped values hang on the overlap, and the coefficient above all on the assumption that electrons and holes have the same relaxation time.", "The highest power factor is sought among the dopings of 10¹⁷ to 10²¹ per cm³ that give the coefficient the carriers' own sign, and leave the Fermi level within 0.5 eV of the overlap. At 300, 600 and 900 K its coefficient is under 100 μV/K in size, so the carriers' own conduction of heat would leave a poor thermoelectric.", "The remaining notes are on the crystal's structure and ground state.", "Learned potentials relaxed some other structures of this formula and put them higher, and DFT didn't calculate them, so one may still be lower.", "The ground state's bands, in r²SCAN+rVV10, touch or overlap only slightly, and that functional can close a real gap."]}, "run_times": {"this_property": ["r²SCAN single point, 2 runs (12 atoms): 8 s (36 k-points) and 21 s (288 k-points) on 4 vCPUs (AMD EPYC).", "r²SCAN single point with band energies, 3 runs (12 atoms, 200 k-points): from 8 s (bands at 23 k-points) to 26 s (bands at 232 k-points) on 16 vCPUs (AMD EPYC), summing to 45 s.", "r²SCAN+SOC single point with band energies, 23 runs (12 atoms, 200 k-points): from 19 s (bands at 4 k-points) to 2.8 min (bands at 79 k-points) on 16 vCPUs, summing to 33 min.", "Gaussian-process model of a hybrid's correction to the bands, 3 runs: 2 s each on 4 vCPUs (AMD EPYC), summing to 6 s.", "HSE06+SOC single point with band energies, 4 runs (12 atoms, 16 k-points, light settings): from 1.7 min (bands at 6 k-points) to 2.1 min (bands at 9 k-points) on 32 vCPUs (AMD EPYC), summing to 7.6 min.", "BoltzTraP2, band interpolation and Boltzmann transport, 4 runs (12 atoms, 9 bands): from 27 s (713 irreducible k-points) to 71 s (1,413 irreducible k-points) on 4 vCPUs (Intel Xeon), summing to 3.9 min.", "Together these used 13 vCPU-hours."]}}